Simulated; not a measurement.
{"property": "hyperfine couplings of a paramagnetic defect, as ESR and ENDOR would see them", "host": "polar orthorhombic HfO₂", "formula": "HfO2", "defect": "N on a site of O next to Ta on a site of Hf", "symbol": "N_O–Ta_Hf", "charge": 1, "spin_S": "1/2", "lies_on": "site 1 of O's 2 kinds (3 Hf at a mean 2.10 Å in the crystal)", "method": "Every coupling is calculated by DFT, and not measured, in the plane-wave PAW program VASP 6.6.1 (a patched build), with the tensors as in Szász, Hornos, Marsman and Gali (Phys. Rev. B 88, 075202). Each is under its method's name: the screened hybrid HSE06; DD-PBE0, an unscreened hybrid with a share of 1/ε∞ = 0.212 of exact exchange (with ε∞ from r²SCAN in our DFT code); the meta-GGA r²SCAN; or the GGA PBEsol. With less exact exchange a trapped carrier tends to spread further. The cell has 144 sites, on r²SCAN's lattice from our DFT code, with the Γ point alone, a cutoff of 400 eV and the PAW files Hf_sv, N, O and Ta_sv_GW. The starting structure and the spin came from an earlier search over sites, shapes and spins, in r²SCAN and HSE06 in our DFT code. HSE06 relaxed it at that spin, aiming at forces under 0.05 eV/Å. Each method was then made self-consistent at that one structure and spin, from HSE06's orbitals. The contact term includes VASP's perturbative term for the core's polarisation at N and O, which VASP finds with a GGA's potential in every method. It leaves out the frozen core's polarisation at Hf and Ta. No quadrupole coupling is given for Ta and Hf, as the field gradient there depends too much on the PAW file or on spin–orbit coupling. The calculation is scalar-relativistic, with no spin–orbit coupling, and so has no g shift and no orbital term. It has no vibrations either. Nuclear spins, moments and abundances are from EasySpin's table, after Stone (IAEA INDC(NDS)-0658 and 0650).", "lab_check": "For transition-metal guests' own nuclei, the method missed its check against 28 measured couplings: HSE06's median error in a coupling's size was 39%, with 8 within 30%. DD-PBE0's was 39%, r²SCAN's 51% and PBEsol's 48%. Even the 16 d³ and d⁵ ions of V to Fe, which have little orbital moment, were all too small in size in HSE06, by 30 to 57%. The 5 d⁷ and d⁸ ions of Co, Ni and Cu, whose orbital term is left out, were all too large, by 15 to 216%. For nuclei other than transition-metal guests' own, the method passed its check against 73 measured couplings of 45 centres: HSE06's median error in a coupling's size was 7%, with 65 within 30%. DD-PBE0's was 7%, r²SCAN's 10% and PBEsol's 19%. HSE06's median error in 16 measured quadrupole couplings' sizes was 8%, and 58 of 71 centres had the point group of their source's model. Signs weren't checked, and many of the measured values were read from abstracts or from others' tables. Another 8 measured centres have no finished calculation.", "known_error": "In tests in HSE06 on a few centres, the largest coupling of the atom with the most spin changed by up to 7% in a cell twice as large (5 centres, in SiC, AlN, Si₃N₄ and HfO₂), by up to 3% with a higher cutoff and finer grids (9 centres), and by under 1% when relaxed further (10). In the first two of those tests, weaker couplings changed by up to 11% and 6%. All of those were at the Γ point. For five more centres in smaller cells of InGaZnO₄, In₂O₃ and ZnO, three of them at a mean-value point, the higher cutoff and finer grids changed none by over 4%. In narrower gaps the spin reaches further, and the errors are larger: for Se⁺ in Si, in PBEsol, 512 sites on a mesh changed the nearest Si's coupling by about 20%, and a weaker one by over a factor of two. Each PAW file was tested on a few small radicals or free ions, against all-electron X2C in PySCF in the same functional, with the coupling's operator by our own code. Each isotope below has VASP's error in a for the worst test with s-like spin, and for the worst with pure p or d spin, whose a comes from polarisation alone, where there was such a test. Those errors are percentages of the all-electron HSE06 value, and a positive one lies on the side away from zero. With p or d spin, much of r²SCAN's and PBEsol's difference from HSE06 in a is this error in the core's treatment, so b and the atoms' spins compare the functionals more fairly. The field gradients weren't tested in that way. Quadrupole couplings of B, Zn, Ga, Ge and In may be somewhat off. Searching 61 defects again, with three times the random moves, found a lower state at 7 of their 183 stable charges (4%).", "definitions": "Couplings are for H = S·A·I, with the state's whole spin S, and include the sign of the isotope's magnetic moment. The isotropic part a is the contact term. The axial part b is half of the dipolar principal value of largest size, so an axial tensor has a + 2b along its axis and a − b across it. At g = 2, 28.0 MHz splits a line by 1 mT. Vzz is the electric field gradient's principal value of largest size, and η is |Vxx − Vyy|/|Vzz|. In the methods other than HSE06, b and Vzz are from the principal values whose axes lie nearest to HSE06's. An atom's spin is the net spin, in electrons, of all the space that is nearer to it than to any other atom, so a vacancy's is shared among its neighbours. The parts by angular momentum are those within its PAW sphere, which misses much of a diffuse orbital and can take in some of a neighbour's. Places are in Å from the defect's middle. They and the axes are in the Cartesian frame of the primitive cell below. A small v is a vacancy.", "notes": ["No a is given in r²SCAN for Ta. In the other methods it may be well off too, through the PAW file. ", "In the search for starts this host's cell held electrons even around isovalent Zr, so a weakly held electron may be partly the host's own."], "structure_in_HSE06": {"in_words": "One N lies on a 3-fold site of O, with 1 Ta at 2.00 Å, 2 Hf at 2.25 to 2.26 Å and 8 O at 2.62 to 2.85 Å. One Ta lies on a 7-fold site of Hf, with 1 N at 2.00 Å and 6 O at 2.02 to 2.15 Å. Those two atoms are 2.00 Å apart.", "atoms_as_element_x_y_z_spin": ["N -0.44 -0.83 -0.34 0.83", "Ta 0.44 0.83 0.34 -0.01", "O 1.41 2.09 -0.90 0.00", "O -0.91 1.71 1.58 0.00", "O 0.90 -0.22 2.07 0.02", "O 2.12 -0.19 -0.31 0.03", "O -1.11 1.66 -0.89 0.04", "O 1.66 2.10 1.59 0.00", "Hf -2.25 -1.96 0.36 -0.01", "Hf 0.07 -1.95 -2.24 -0.01", "O -1.17 -3.28 -0.93 0.00", "O -3.06 -0.26 -0.38 0.04", "O 1.44 -2.87 -0.92 0.02", "O -1.67 -0.94 -2.90 0.02", "O -1.72 -0.98 2.20 0.00"]}, "spin_on_all_atoms_by_element": {"HSE06": {"Hf": -0.01, "N": 0.83, "O": 0.19, "Ta": -0.01}, "DD-PBE0": {"Hf": -0.01, "N": 0.82, "O": 0.2, "Ta": -0.01}, "r²SCAN": {"Hf": -0.01, "N": 0.81, "O": 0.22, "Ta": -0.01}, "PBEsol": {"Hf": 0.0, "N": 0.73, "O": 0.28, "Ta": -0.01}}, "isotopes": {"¹⁴N": {"I": "1", "γ/2π_MHz/T": 3.078, "Q_barn": 0.02044, "natural_abundance_percent": 99.632, "tests_on_radicals": {"with s-like spin": {"all_electron_a_in_HSE06_MHz": 127, "VASP's_error_percent": {"HSE06": 2, "r²SCAN": 13, "PBEsol": 5}}, "with pure p spin": {"all_electron_a_in_HSE06_MHz": 26.2, "VASP's_error_percent": {"HSE06": 6, "r²SCAN": 67, "PBEsol": 22}}, "VASP's_error_in_b_in_HSE06_percent": 3}}, "¹⁸¹Ta": {"I": "7/2", "γ/2π_MHz/T": 5.163, "Q_barn": 3.17, "natural_abundance_percent": 99.988, "tests_on_radicals": {"with pure d spin": {"all_electron_a_in_HSE06_MHz": -978, "VASP's_error_percent": {"HSE06": 28, "r²SCAN": 41, "PBEsol": 19}}}}, "¹⁷O": {"I": "5/2", "γ/2π_MHz/T": -5.774, "Q_barn": -0.0256, "natural_abundance_percent": 0.038, "tests_on_radicals": {"with s-like spin": {"all_electron_a_in_HSE06_MHz": -275, "VASP's_error_percent": {"HSE06": 3, "r²SCAN": 15, "PBEsol": 6}}, "with pure p spin": {"all_electron_a_in_HSE06_MHz": -58.8, "VASP's_error_percent": {"HSE06": 5, "r²SCAN": 69, "PBEsol": 19}}, "VASP's_error_in_b_in_HSE06_percent": 2}}, "¹⁷⁷Hf": {"I": "7/2", "γ/2π_MHz/T": 1.728, "Q_barn": 3.37, "natural_abundance_percent": 18.6, "tests_on_radicals": {"with pure d spin": "none", "with s-like spin": {"all_electron_a_in_HSE06_MHz": 511, "VASP's_error_percent": {"HSE06": 10, "r²SCAN": 10, "PBEsol": 12}}, "VASP's_error_in_b_in_HSE06_percent": -7}}}, "about_the_shells": "No symmetry was imposed on the runs. The approximate point group has those of the crystal's operations that keep the nearby atoms within 0.07 Å (0.2 Å in a flexible network, if its bonds match), and the main spins and their couplings within 15%, in HSE06 or on a mesh if one was run. Spins and tensors are averaged over it, since the supercell and its k-point often have less symmetry than the defect. Where they split like nuclei by more than that, the group found is too low. A shell is the nuclei of one element that lie about as far from the defect's middle and whose principal values match within about 5% of the largest, by symmetry or by chance. Its values are their mean, and its place, neighbours and axis are those of one of them. Only the defect's own atoms, those with the most spin and the most strongly coupled are given, and none that lies nearly as close to the defect's image in the next cell. The values are for one frozen structure, whose spin can be gathered on fewer atoms than ESR finds. A real centre that hops or tunnels between like distortions shows their average, and one on another of the host's sites may differ.", "approximate_point_group": "C1", "shells": [{"nucleus": "¹⁴N", "count": 1, "role": "the defect's own and the one with the most spin in HSE06", "place_Å": "-0.44 -0.83 -0.34", "neighbours": "1 Ta at 2.00 Å and 2 Hf at 2.25 to 2.26 Å", "spin_on_each_atom": {"HSE06": 0.829, "DD-PBE0": 0.82, "r²SCAN": 0.807, "PBEsol": 0.731}, "spin_in_its_sphere_in_HSE06": {"s": 0.018, "p": 0.525}, "isotropic_a_MHz": {"HSE06": 21.3, "DD-PBE0": 20.1, "r²SCAN": 45.4, "PBEsol": 16.2}, "core's_part_of_a_in_HSE06_MHz": -38.0, "axial_b_MHz": {"HSE06": 37.1, "DD-PBE0": 36.8, "r²SCAN": 36.9, "PBEsol": 32.6}, "principal_values_in_HSE06_MHz": [95.4, -16.3, -15.2], "axis_of_b_in_HSE06": "0.71 -0.59 0.38", "quadrupole_coupling_eQVzz/h_MHz": {"HSE06": 5.61, "DD-PBE0": 5.59, "r²SCAN": 5.46, "PBEsol": 5.13}, "η_in_HSE06": 0.07}, {"nucleus": "¹⁸¹Ta", "count": 1, "role": "the defect's own", "place_Å": "0.44 0.83 0.34", "from_the_nearest_atom_with_the_most_spin_Å": 2.0, "neighbours": "1 N at 2.00 Å and 6 O at 2.02 to 2.15 Å", "spin_on_each_atom": {"HSE06": -0.011, "DD-PBE0": -0.01, "r²SCAN": -0.013, "PBEsol": -0.007}, "spin_in_its_sphere_in_HSE06": {"s": -0.02, "d": -0.014, "f": 0.005}, "isotropic_a_MHz": {"HSE06": -80.9, "DD-PBE0": -78.4, "PBEsol": -69.5}, "axial_b_MHz": {"HSE06": 2.36, "DD-PBE0": 2.33, "r²SCAN": 2.09, "PBEsol": 2.12}, "principal_values_in_HSE06_MHz": [-84.3, -82.1, -76.1], "axis_of_b_in_HSE06": "0.65 -0.64 0.41"}, {"nucleus": "¹⁷O", "count": 1, "place_Å": "-1.11 1.66 -0.89", "from_the_nearest_atom_with_the_most_spin_Å": 2.63, "neighbours": "1 Ta at 2.14 Å and 3 Hf at 2.16 to 2.28 Å", "spin_on_each_atom": {"HSE06": 0.043, "DD-PBE0": 0.043, "r²SCAN": 0.045, "PBEsol": 0.05}, "spin_in_its_sphere_in_HSE06": {"s": 0.002, "p": 0.035}, "isotropic_a_MHz": {"HSE06": -18.0, "DD-PBE0": -17.4, "r²SCAN": -19.4, "PBEsol": -13.7}, "core's_part_of_a_in_HSE06_MHz": 5.7, "axial_b_MHz": {"HSE06": -7.31, "DD-PBE0": -7.41, "r²SCAN": -7.71, "PBEsol": -8.08}, "principal_values_in_HSE06_MHz": [-32.6, -10.7, -10.6], "axis_of_b_in_HSE06": "-0.17 0.98 -0.09", "quadrupole_coupling_eQVzz/h_MHz": {"HSE06": -2.62, "DD-PBE0": -2.6, "r²SCAN": -2.58, "PBEsol": -2.48}, "η_in_HSE06": 0.39}, {"nucleus": "¹⁷O", "count": 1, "place_Å": "-3.06 -0.26 -0.38", "from_the_nearest_atom_with_the_most_spin_Å": 2.68, "neighbours": "3 Hf at 2.03 to 2.16 Å", "spin_on_each_atom": {"HSE06": 0.036, "DD-PBE0": 0.038, "r²SCAN": 0.041, "PBEsol": 0.051}, "spin_in_its_sphere_in_HSE06": {"s": 0.002, "p": 0.031}, "isotropic_a_MHz": {"HSE06": -11.9, "DD-PBE0": -11.5, "r²SCAN": -13.8, "PBEsol": -9.37}, "core's_part_of_a_in_HSE06_MHz": 5.09, "axial_b_MHz": {"HSE06": -6.38, "DD-PBE0": -6.56, "r²SCAN": -7.13, "PBEsol": -8.26}, "principal_values_in_HSE06_MHz": [-24.7, -5.54, -5.49], "axis_of_b_in_HSE06": "1.00 0.01 -0.02", "quadrupole_coupling_eQVzz/h_MHz": {"HSE06": 1.89, "DD-PBE0": 1.85, "r²SCAN": 1.75, "PBEsol": 1.65}, "η_in_HSE06": 0.37}, {"nucleus": "¹⁷O", "count": 1, "place_Å": "2.12 -0.19 -0.31", "from_the_nearest_atom_with_the_most_spin_Å": 2.63, "neighbours": "1 Ta at 2.07 Å and 2 Hf at 2.08 to 2.18 Å", "spin_on_each_atom": {"HSE06": 0.034, "DD-PBE0": 0.035, "r²SCAN": 0.039, "PBEsol": 0.051}, "spin_in_its_sphere_in_HSE06": {"s": 0.001, "p": 0.03}, "isotropic_a_MHz": {"HSE06": -7.43, "DD-PBE0": -7.12, "r²SCAN": -9.04, "PBEsol": -5.46}, "core's_part_of_a_in_HSE06_MHz": 4.93, "axial_b_MHz": {"HSE06": -6.19, "DD-PBE0": -6.4, "r²SCAN": -7.09, "PBEsol": -8.46}, "principal_values_in_HSE06_MHz": [-19.8, -1.36, -1.12], "axis_of_b_in_HSE06": "0.86 0.51 0.02", "quadrupole_coupling_eQVzz/h_MHz": {"HSE06": 2.06, "DD-PBE0": 1.99, "r²SCAN": 1.8, "PBEsol": 1.52}, "η_in_HSE06": 0.81}, {"nucleus": "¹⁷⁷Hf", "count": 1, "place_Å": "0.07 -1.95 -2.24", "from_the_nearest_atom_with_the_most_spin_Å": 2.26, "neighbours": "6 O at 2.03 to 2.24 Å and 1 N at 2.26 Å", "spin_on_each_atom": {"HSE06": -0.006, "DD-PBE0": -0.006, "r²SCAN": -0.007, "PBEsol": -0.005}, "spin_in_its_sphere_in_HSE06": {"d": -0.007}, "isotropic_a_MHz": {"HSE06": -17.6, "DD-PBE0": -17.1, "r²SCAN": -19.4, "PBEsol": -14.6}, "axial_b_MHz": {"HSE06": -0.38, "DD-PBE0": -0.37, "r²SCAN": -0.42, "PBEsol": -0.2}, "principal_values_in_HSE06_MHz": [-18.3, -17.2, -17.1], "axis_of_b_in_HSE06": "-0.58 0.66 0.48"}, {"nucleus": "¹⁷⁷Hf", "count": 1, "place_Å": "-2.25 -1.96 0.36", "from_the_nearest_atom_with_the_most_spin_Å": 2.25, "neighbours": "6 O at 2.03 to 2.24 Å and 1 N at 2.25 Å", "spin_on_each_atom": {"HSE06": -0.006, "DD-PBE0": -0.006, "r²SCAN": -0.007, "PBEsol": -0.005}, "spin_in_its_sphere_in_HSE06": {"d": -0.007}, "isotropic_a_MHz": {"HSE06": -14.8, "DD-PBE0": -14.4, "r²SCAN": -16.5, "PBEsol": -12.3}, "axial_b_MHz": {"HSE06": -0.58, "DD-PBE0": -0.56, "r²SCAN": -0.64, "PBEsol": -0.43}, "principal_values_in_HSE06_MHz": [-15.9, -14.5, -13.9], "axis_of_b_in_HSE06": "0.88 0.47 0.01"}, {"nucleus": "¹⁷O", "count": 1, "place_Å": "-1.67 -0.94 -2.90", "from_the_nearest_atom_with_the_most_spin_Å": 2.84, "neighbours": "3 Hf at 2.03 to 2.15 Å", "spin_on_each_atom": {"HSE06": 0.017, "DD-PBE0": 0.018, "r²SCAN": 0.019, "PBEsol": 0.022}, "spin_in_its_sphere_in_HSE06": {"s": 0.001, "p": 0.015}, "isotropic_a_MHz": {"HSE06": -7.02, "DD-PBE0": -6.87, "r²SCAN": -7.8, "PBEsol": -6.12}, "core's_part_of_a_in_HSE06_MHz": 2.4, "axial_b_MHz": {"HSE06": -3.2, "DD-PBE0": -3.27, "r²SCAN": -3.45, "PBEsol": -3.74}, "principal_values_in_HSE06_MHz": [-13.4, -3.86, -3.78], "axis_of_b_in_HSE06": "0.32 0.02 0.95", "quadrupole_coupling_eQVzz/h_MHz": {"HSE06": 2.02, "DD-PBE0": 1.98, "r²SCAN": 1.88, "PBEsol": 1.77}, "η_in_HSE06": 0.77}], "agreement_between_methods": {"about": "Each is against HSE06. The overlap is 1 − Σ|s − s′|/Σ(|s| + |s′|) over all atoms, and is 1 where their spins are the same. The counts and the mean are over the shells above that have a principal value of 5 MHz or more in HSE06, and the mean is of the changes' sizes, in the principal value whose axis lies nearest to that of HSE06's largest. DD-PBE0 has nearly HSE06's share of exact exchange in this host, so their agreement is little test.", "DD-PBE0": {"overlap_of_the_atoms'_spins": 0.99, "shells_with_the_same_sign_of_a": "8 of 8", "same_strongest_shell": true, "mean_change_in_the_largest_principal_value_percent": 2}, "r²SCAN": {"overlap_of_the_atoms'_spins": 0.97, "shells_with_the_same_sign_of_a": "7 of 7", "same_strongest_shell": true, "mean_change_in_the_largest_principal_value_percent": 13}, "PBEsol": {"overlap_of_the_atoms'_spins": 0.91, "shells_with_the_same_sign_of_a": "8 of 8", "same_strongest_shell": true, "mean_change_in_the_largest_principal_value_percent": 11}}, "host_crystal": {"space_group": "Pca2_1", "primitive_cell_Å": ["0.0000 5.0301 0.0000", "0.0000 0.0000 5.0588", "5.2461 0.0000 0.0000"], "supercell_matrix": [[-2, 1, -1], [1, -2, -1], [-1, -2, 1]], "nearest_image_Å": 12.4}, "run_times": ["a rough start in PBEsol or PBEsol+U, an HSE06 relaxation, and the couplings in HSE06 and then in the three other methods, in VASP (144 atoms): 6,636 s on 16 vCPUs (AMD EPYC)."]}